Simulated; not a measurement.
{"formula": "Au2Ga2SeS3", "space_group": "C2", "property": "band gap", "method": {"name": "HSE06, without phonons or spin–orbit coupling, but for the values that name the coupling", "program": "dft", "known_error": "In our tests on 150 semiconductors to which it gave 1 to 4 eV, HSE06 missed the measured gap by 0.3 eV on average, and was up to about 1 eV too narrow in ionic ones."}, "notes": ["The change that spin–orbit coupling makes to the gap is from HSE06 made self-consistent with it.", "In our tests on 16 gaps under 4 eV, HSE06 with the coupling was 0.2 eV narrower than measured on average, and it can be 1 eV narrower in an ionic crystal.", "Coordinates of k are in the reciprocal axes of the conventional cell."], "caution": "The crystal's structure or ground state is in some doubt; see the notes after the results.", "structure": {"cell": {"a": 11.55, "b": 5.893, "c": 5.973, "beta": 118.02}, "sites": [["Au", "4c", 0.1381, 0, 0.9111], ["Ga", "4c", 0.1252, 0.6485, 0.3645], ["Se", "2a", 0, 0.4197, 0], ["S", "2b", 0, 0.8687, 0.5], ["S", "4c", 0.2265, 0.3803, 0.6779]], "relaxed_in": "r²SCAN", "starting_structure": "a calculated one from the Open Quantum Materials Database"}, "values": {"band_gap_eV": 2.22, "gap_type": "indirect", "valence_top_at": "zone-boundary point k = (1, 0, 0)", "conduction_bottom_at": "Γ", "least_direct_gap_eV": 2.53, "least_direct_gap_at": "Γ", "band_gap_with_spin_orbit_eV": 2.17, "least_direct_gap_with_spin_orbit_eV": 2.48}, "ground_state": {"method": "r²SCAN", "program": "dft", "energy_above_hull_meV_per_atom": 100, "band_gap_eV": 1.64, "band_gap_with_spin_orbit_eV": 1.6, "magnetic_order": "none"}, "notes_on_the_results": {"notes": ["The remaining notes are on the crystal's structure and ground state.", "The crystal's relaxation moved far from the starting structure."]}, "run_times": {"this_property": ["HSE06 single point with band energies, 2 runs (8 atoms): 8 s (3×3×3 k-mesh, bands at 1 k-point) and 21 s (60 k-points, bands at 5 k-points) on 16 vCPUs (AMD EPYC).", "HSE06+SOC single point with band energies (8 atoms, 3×3×3 k-mesh, bands at 1 k-point): 53 s on 16 vCPUs (AMD EPYC).", "Together these used 22 vCPU-minutes."]}}